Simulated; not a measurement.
{"formula": "C10H7FN2O2", "space_group": "P2_1", "property": "spin–orbit splittings at the band edges", "method": {"name": "r²SCAN with spin–orbit coupling", "program": "dft", "known_error": "In our tests on 11 semiconductors with no atom heavier than tellurium, r²SCAN's split-off energies were typically 5% under the measured ones (in Carrier and Wei, arXiv:cond-mat/0403409), while its gaps are usually too narrow, and its spin splittings have had only one test against measurement (Sakano et al., arXiv:1205.3005)."}, "notes": ["The bands, and so the gap, were made self-consistent with spin–orbit coupling, with no atom moved.", "Coordinates of k are in the reciprocal axes of the conventional cell.", "The remaining notes are on the crystal's structure and ground state.", "In a crystal of molecules, the gap in r²SCAN+rVV10 was typically 35 to 45% narrower than by G₀W₀ in our tests."], "structure": {"cell": {"a": 3.674, "b": 6.184, "c": 18.682, "beta": 92.5}, "sites": [["C", "2a", 0.0241, 0, 0.2231], ["C", "2a", 0.0625, 0.2646, 0.1288], ["C", "2a", 0.0969, 0.6213, 0.9202], ["C", "2a", 0.1281, 0.2072, 0.2011], ["C", "2a", 0.1404, 0.3564, 0.8251], ["C", "2a", 0.1958, 0.4196, 0.8957], ["C", "2a", 0.2882, 0.3668, 0.2491], ["C", "2a", 0.3007, 0.7418, 0.5773], ["C", "2a", 0.415, 0.042, 0.6448], ["C", "2a", 0.441, 0.3496, 0.3159], ["H", "2a", 0.0614, 0.9493, 0.2783], ["H", "2a", 0.1482, 0.665, 0.9758], ["H", "2a", 0.1419, 0.4241, 0.1109], ["H", "2a", 0.1374, 0.0544, 0.5419], ["H", "2a", 0.2311, 0.1989, 0.808], ["H", "2a", 0.2917, 0.5317, 0.2292], ["H", "2a", 0.4993, 0.0145, 0.3497], ["O", "2a", 0.1895, 0.6256, 0.5285], ["O", "2a", 0.4274, 0.2304, 0.6648], ["N", "2a", 0.2634, 0.9647, 0.5818], ["N", "2a", 0.4867, 0.6758, 0.6389], ["F", "2a", 0.3572, 0.2784, 0.9424]], "relaxed_in": "r²SCAN+rVV10", "starting_structure": "a measured one from the Crystallography Open Database"}, "values": {"r²SCAN_gap_without_the_coupling_eV": 2.53, "r²SCAN_gap_with_the_coupling_eV": 2.53, "valence_top_at": "near k = (0.22, 0.42, 0.33)", "conduction_bottom_at": "Γ", "valence_spin_splitting_meV": 0, "conduction_spin_splitting_meV": 0, "conduction_spin_splitting_coefficient_α_eV_Å": "under 0.05"}, "ground_state": {"method": "r²SCAN+rVV10", "program": "dft", "energy_above_hull_meV_per_atom": 236, "magnetic_order": "none"}, "notes_on_the_results": {"notes": ["Without the coupling, neither edge is a threefold level that lies clear of the other bands, so no split-off energy is given.", "Spins at the valence edge: the band's two branches lie within 1 meV of each other. The edge is a valley away from the k-points at which time reversal makes them meet, so it has no linear coefficient.", "Spins at the conduction edge: the band's two branches lie within 1 meV of each other. Near Γ they have no splitting that is linear in k, or one with a coefficient under 0.05 eV Å.", "The remaining notes are on the crystal's structure and ground state.", "Its volume ends 6% smaller than in the measured structure from which it began. The calculation leaves out thermal and zero-point expansion."]}, "run_times": {"this_property": ["r²SCAN single point (44 atoms, 20 k-points): 18 s on 4 vCPUs (Intel Xeon).", "r²SCAN single point (44 atoms, 90 k-points): 12 s on 16 vCPUs (AMD EPYC).", "r²SCAN single point with band energies, 2 runs (44 atoms, 20 k-points): 8 s (bands at 15 k-points) and 31 s (bands at 70 k-points) on 16 vCPUs.", "r²SCAN+SOC single point with band energies (44 atoms, 20 k-points, with a search for the band edges over many further k-points): 86 s on 16 vCPUs (AMD EPYC).", "Together these used 38 vCPU-minutes."]}}